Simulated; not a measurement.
{"formula": "Ba3Ir4Ge16", "space_group": "I4/mmm", "property": "plasma frequency and Fermi velocity", "method": {"name": "r²SCAN", "program": "The DFT code and BoltzTraP2 26.3.1", "known_error": "In our tests on 28 metals, its plasma frequencies missed the measured ones by 13% in the median and were mostly too high, most of all in the magnets Fe and FeSn, at 1.7 and 2.6 times the measured."}, "notes": ["BoltzTraP2 interpolated the bands from 2208 irreducible k-points. The sums over the Fermi surface are at 300 K, without spin–orbit coupling. The plasma frequency is Drude's, unscreened. All electrons are taken to have one mean free path λ, which isn't calculated. Correlations that make electrons heavier are left out."], "structure": {"cell": {"a": 6.557, "c": 22.374}, "sites": [["Ba", "2a", 0, 0, 0], ["Ba", "4d", 0, 0.5, 0.25], ["Ir", "8g", 0, 0.5, 0.0893], ["Ge", "4e", 0, 0, 0.1967], ["Ge", "4e", 0, 0, 0.3082], ["Ge", "8j", 0.2264, 0.5, 0], ["Ge", "16m", 0.2433, 0.2433, 0.1302]], "relaxed_in": "r²SCAN", "starting_structure": "a calculated one from the Materials Project"}, "values": {"plasma_frequency_eV": 2.75, "rms_fermi_velocity_1e5_m_per_s": 3.51, "resistivity_times_mean_free_path_1e-16_ohm_m2": 24.9, "lowest_plasma_frequency_eV": 2.44, "highest_plasma_frequency_eV": 2.89, "resistivity_times_mean_free_path_along_best_axis_1e-16_ohm_m2": 22.4, "resistivity_times_mean_free_path_along_worst_axis_1e-16_ohm_m2": 31.9}, "ground_state": {"method": "r²SCAN", "program": "dft", "energy_above_hull_meV_per_atom": 15, "magnetic_order": "none"}, "notes_on_the_results": {"notes": ["The plasma frequency is 2.89 eV in the ab plane and 2.44 along c, with a root mean square of 2.75. On their own k-mesh, these sums have 0.49 states per eV and atom at the Fermi level.", "The resistivity times λ is 22.4 × 10⁻¹⁶ Ω m² in the ab plane and 31.9 along c, with a harmonic mean of 24.9."]}, "run_times": {"this_property": ["r²SCAN single point with band energies, 13 runs (23 atoms, 100 k-points): from 14 s (bands at 20 k-points) to 2.5 min (bands at 736 k-points) on 16 vCPUs (AMD EPYC), summing to 19 min.", "BoltzTraP2, band interpolation and Boltzmann transport, 6 runs (23 atoms, 8 bands): from 3 s (20 irreducible k-points) to 44 s (2,208 irreducible k-points) on 4 vCPUs (AMD EPYC), summing to 67 s.", "Together these used 5.0 vCPU-hours."]}}